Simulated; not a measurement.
{"formula": "BaGdCuSe3", "space_group": "Cmcm", "property": "dielectric response", "method": {"name": "r²SCAN+rVV10 finite displacements for the vibrations and the Born charges, by forces and Berry phases, and PBEsol perturbation theory for the electronic permittivity, at 0 K, in its magnetic order and averaged over that order's domains", "program": "dft", "known_error": "In our tests on magnetic insulators, nearly all with a U, PBEsol's electronic permittivity on its own structures was typically 17% above the measured one (17 crystals, whose mean errors ran from 5 to 40%), and in CrN, where it stood in as it does here, both permittivities were about 35% above those of one measured film."}, "notes": ["The indices and the reflectance, at normal incidence, hold well below the gap and above the vibrations, and the polarisability is by Clausius and Mossotti's relation. A single permittivity is a mean over directions, and the single index and the reflectance follow from the mean electronic permittivity. The principal indices are listed lowest first, and the birefringence is their spread.", "Tensors have x along a and y in the plane of a and b, and a Born tensor is that of the atom at its site's listed position, with a row for each direction of the field. An element's sites are numbered in the structure's order.", "The listed frequencies are harmonic, at Γ and transverse, with each degenerate set given once. Stability away from Γ wasn't calculated.", "The remaining notes are on the crystal's structure and ground state.", "The gap in r²SCAN+rVV10 is typically 20 to 30% too narrow, by our tests.", "r²SCAN+rVV10 can choose the wrong magnetic order, or give one to a crystal that really has none."], "caution": "Some of these results are doubtful; see the notes after them.", "values": {"static_permittivity": 15.5, "electronic_permittivity": 8.06, "ionic_permittivity": 7.44, "refractive_index": 2.84, "principal_refractive_indices": [2.683, 2.905, 2.922], "birefringence": 0.238, "reflectance_below_the_gap": 0.229, "electronic_polarisability_Å3_per_formula_unit": 25.9, "static_permittivity_tensor": [[15.9, 0, 0], [0, 13.2, 0], [0, 0, 17.3]], "electronic_permittivity_tensor": [[8.44, 0, 0], [0, 7.2, 0], [0, 0, 8.54]], "born_charges_e": [{"site": "Ba", "mean": 2.92, "tensor": [[2.62, 0, 0], [0, 3.58, 0], [0, 0, 2.55]]}, {"site": "Gd", "mean": 3.79, "tensor": [[4.39, 0, 0], [0, 2.34, 0.25], [0, 0.4, 4.65]]}, {"site": "Cu", "mean": 0.45, "tensor": [[0.54, 0, 0], [0, 0.39, 0], [0, 0, 0.41]]}, {"site": "Se1", "mean": -2.36, "tensor": [[-2.02, 0, 0], [0, -1.89, 0], [0, 0, -3.19]]}, {"site": "Se2", "mean": -2.4, "tensor": [[-2.76, 0, 0], [0, -2.22, 0.26], [0, 0.42, -2.21]]}], "infrared_active_frequencies_cm-1": [46, 69, 87, 88, 89, 90, 106, 122, 135, 146, 151, 161, 172, 174, 184, 189], "permittivity_that_each_adds": [0.46, 0.11, 0.4, 0.02, 0.38, 0.62, 0.99, 0.01, 2.26, 0.9, 0.12, 0.27, 0.35, 0.2, 0.02, 0.36], "other_optical_frequencies_cm-1": [55, 57, 64, 66, 84, 87, 97, 131, 133, 137, 150, 150, 158, 161, 177, 180, 195], "highest_polar_longitudinal_frequency_cm-1": 212}, "structure": {"cell": {"a": 4.17, "b": 13.912, "c": 10.673}, "sites": [["Ba", "4c", 0, 0.2541, 0.25], ["Gd", "4a", 0, 0, 0], ["Cu", "4c", 0, 0.5328, 0.25], ["Se", "4c", 0, 0.9319, 0.25], ["Se", "8f", 0, 0.3641, 0.5638]], "relaxed_in": "r²SCAN+rVV10", "starting_structure": "a measured one from the Crystallography Open Database"}, "ground_state": {"method": "r²SCAN+rVV10", "program": "dft", "energy_above_hull_meV_per_atom": 0, "magnetic_order": "antiferromagnetic"}, "notes_on_the_results": {"notes": ["Perturbation theory here doesn't take r²SCAN with spin, so the electronic permittivity is PBEsol's, on the same structure. HSE06 gave no electronic permittivity. The response to a field didn't converge with the k-points of our usual mesh, and no finer one was run. So PBEsol stood in for HSE06. In our tests PBEsol+U's value was 8 to 34% above HSE06's in seven magnets, and 81% in one with a narrow gap, so it doesn't compare well with another crystal's in HSE06.", "Of the 7.44 that the ions add to the mean permittivity, 2.26 comes from the vibration at 135 cm⁻¹ (kinetic energy 63% Se and 27% Gd), 0.99 from that at 106 cm⁻¹ (65% Ba, 20% Se and 15% Gd) and 0.90 from that at 146 cm⁻¹ (52% Se, 35% Gd and 12% Cu). The lowest vibration that adds 0.1 or more is at 46 cm⁻¹ (35% Gd, 32% Ba and 30% Se), and adds 0.46. The polar vibrations' mean frequency, weighted by what each adds and taken over inverse squares, is 102 cm⁻¹.", "The lowest optical vibration's kinetic energy is 35% Gd, 32% Ba and 30% Se, and the highest one's 99% Se.", "With so narrow a gap the electronic permittivity can be far off.", "The structure's symmetry forbids piezoelectricity.", "For comparison, the crystal was relaxed again and calculated wholly in PBEsol, without dispersion forces. Its volume there is 2.7% smaller. Its gap on the k-mesh is then 1.03 eV. That gives a mean electronic permittivity of 8.18 and a static one of 15.9, with the lowest vibration at 43 cm⁻¹. That relaxation, and any run in PBEsol with phonons or Berry phases, count in this record's times, but not in its values.", "A separate calculation in HSE06, on the structure that is given, and free to go on to a finer k-mesh, gave a mean electronic permittivity of 6.43."]}, "run_times": {"this_property": ["r²SCAN+rVV10 finite-difference Γ-point phonons with their ground state (24 atoms, 40 k-points, spin-polarised): 18 min on 16 vCPUs (AMD EPYC).", "r²SCAN+rVV10 single point with Berry-phase polarisation, 22 runs (24 atoms, 100 k-points, spin-polarised): 66 s to 2.9 min each on 16 vCPUs (AMD EPYC), summing to 50 min.", "HSE06 single point (24 atoms, 12 k-points, spin-polarised): 97 s on 16 vCPUs (AMD EPYC).", "HSE06 DFPT permittivity and Born charges with their ground state (24 atoms, 12 k-points, spin-polarised): 71 min on 32 vCPUs (AMD EPYC).", "PBEsol single point (24 atoms, 20 k-points, spin-polarised): 33 s on 4 vCPUs (AMD EPYC).", "PBEsol single point, 2 runs (24 atoms, spin-polarised): 27 s (60 k-points) and 35 s (72 k-points) on 16 vCPUs (AMD EPYC).", "PBEsol single point with band energies, 4 runs (24 atoms, spin-polarised): from 44 s (60 k-points, bands at 20 k-points) to 75 s (72 k-points, bands at 69 k-points) on 16 vCPUs (AMD EPYC), summing to 3.9 min.", "PBEsol DFPT permittivity and Born charges with their ground state (24 atoms, 40 k-points, further k-points of its own for the field's response, spin-polarised): 5.5 min on 16 vCPUs (AMD EPYC).", "PBEsol relaxation (24 atoms, 20 k-points, spin-polarised, 6 steps): 26 s on 16 vCPUs (AMD EPYC).", "PBEsol DFPT Γ-point phonons, permittivity and Born charges with their ground state (24 atoms, 40 k-points, further k-points of its own for the field's response, spin-polarised): 13 min on 16 vCPUs (AMD EPYC).", "Together these used 63 vCPU-hours."]}}